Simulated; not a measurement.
{"formula": "AgBiNiF6", "space_group": "P-31c", "property": "electric field gradients and quadrupole couplings", "method": {"name": "r²SCAN+U (U = 2.4 eV on Ni)", "program": "our DFT code", "known_error": "In our tests on 74 crystals, none a known magnet or with a U, 83 quadrupole couplings lay typically 10% from the measured ones, but small ones can be far off, and in four salts with nearly degenerate d orbitals Fe's Mössbauer splittings were mostly 1.6 to 3 times too large."}, "notes": ["The gradients are for atoms at rest. Vzz is the tensor's principal value of largest size. A coupling is the size of eQVzz/h, for the isotope's tabulated quadrupole moment Q (Stone, IAEA, INDC(NDS)-0833, 2021, and for Bi arXiv:2503.19488). The gradients are calculated with harder PAW data than usual, which can change the gradients at elements other than Bi by about a tenth.", "Spin–orbit coupling is left out, which can move the gradients at and beside Bi. In our tests it moved some heavy elements' by next to nothing, and Bi's in Bi₂Se₃ by over half.", "The gradient at Ni is less sure than the known error says. In our repeats of gradients over 0.3 × 10²¹ V/m² that passed our other checks, our DFT code's and VASP's sizes differed by over a quarter at 17 of 48 sites of Ni and 12 of 44 of Ir, against 4% of all others.", "The gradients are those of the magnetic state, whose order, uneven filling of the orbitals or slight distortion can give a site a gradient or an asymmetry that the structure's symmetry forbids. Where it makes a site's atoms differ, the largest is given. An NQR line leaves out the hyperfine field of that order, which would split it.", "The remaining notes are on the crystal's structure and ground state.", "In our tests on five chlorides and bromides, the gap in r²SCAN with a U was up to 1.5 eV too narrow. We have tested no fluoride, whose gap may be several eV too narrow.", "With spin–orbit coupling a gap in r²SCAN+U is usually too narrow, so it needn't be nearer the real one than the gap without.", "r²SCAN+U can choose the wrong magnetic order, or give one to a crystal that really has none."], "caution": "The crystal's structure or ground state is in some doubt; see the notes after the results.", "values": {"sites": {"Ag": {"Vzz_1e21_V_per_m2": 2.96, "asymmetry": 0.0}, "Bi": {"Vzz_1e21_V_per_m2": 20.1, "asymmetry": 0.0, "Vzz_axis": "along c", "isotope": "209Bi", "quadrupole_coupling_size_MHz": 205, "highest_NQR_line_MHz": 34.2}, "Ni": {"Vzz_1e21_V_per_m2": 0.38, "asymmetry": 0.0, "isotope": "61Ni", "quadrupole_coupling_size_MHz": 1.5, "highest_NQR_line_MHz": 0.75}, "F": {"Vzz_1e21_V_per_m2": -6.43, "asymmetry": 0.41}}}, "structure": {"cell": {"a": 5.795, "c": 9.372}, "sites": [["Ag", "2b", 0, 0, 0], ["Bi", "2c", "1/3", "2/3", 0.25], ["Ni", "2d", "2/3", "1/3", 0.25], ["F", "12i", 0.0341, 0.381, 0.634]], "relaxed_in": "r²SCAN+U (U = 2.4 eV on Ni)", "starting_structure": "a calculated one from the Alexandria database"}, "ground_state": {"method": "r²SCAN+U", "program": "our DFT code", "energy_above_hull_meV_per_atom": 99, "magnetic_order": "antiferromagnetic", "kind_of_order_is_decided_in_this_method": false}, "notes_on_the_results": {"notes": ["By Löwdin's projections, Bi's p orbital along the axis of Vzz holds 0.37 electrons, and the two across it 0.43 each on average. These counts move charge from anions to cations, so they compare only between sites with like neighbours, and to about 0.03 electron. In our tests an imbalance of under 0.2 electron followed the gradient poorly.", "The remaining notes are on the crystal's structure and ground state.", "The magnetic order is undecided, since the lowest states are too close to rank with confidence.", "The gap depends on the order: in r²SCAN+U and on the same k-points, another state, with a net moment of 2.0 μB per formula unit, has a gap that is 0.06 eV narrower."]}, "run_times": {"this_property": ["Our DFT code, r²SCAN+U single point with electric field gradients (18 atoms, 196 k-points, spin-polarised, 800 eV cutoff): 74 s on 16 vCPUs (AMD EPYC).", "Our DFT code, r²SCAN+U single point (18 atoms, 196 k-points, spin-polarised): 36 s on 16 vCPUs (AMD EPYC).", "Together these used 29 vCPU-minutes."]}}